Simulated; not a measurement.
{"material": "amorphous SiO₂/largely crystalline HfO₂ with an oxide layer of 75% Li and 25% Mo", "family": "dipole layers between amorphous silica and largely crystalline hafnia", "design": {"dopant": "Mo", "codopant": "Li", "share": 75}, "added_cations_1e14_per_cm2": {"Li": 5.44, "Mo": 1.81}, "method": "Learned potentials made this structure. NEP89 quenched the two films, and PET-MAD relaxed them, and then, with every mass set to 25 u, melted the middle of the stack at 5000 K, held it at 3200 K for 4.5 ps, cooled it to 1400 K in 9 ps and then to 100 K, and relaxed it. r²SCAN at 500 eV (PAW, Γ point, dipole correction) then relaxed it for up to 12 steps, towards 0.12 eV/Å. Atoms tagged 0 stayed where the potentials put them, and those tagged 2 moved as one body. The undoped stacks' and crystalline oxides' values were calculated beforehand in the DFT code, with the same PAW files. A threshold shift is the vacuum step of a blank, which is the same stack with a layer of HfO₂, less this stack's.", "check_against_measurements": "This method missed its check: for six elements, differences between mean shifts were 0.32 V off, where 0.25 was allowed and predicting no change gives 0.44. That supports a large change's direction, and not its size. The other quantities are unchecked. No measured shift was compared for Li. No measured shift was compared for Mo.", "limits": "There is no silicon channel, gate metal or fixed charge, and the layer was put at the interface by hand. The potentials have no explicit long-range electrostatics. PET-MAD's energies favour large dipoles more than r²SCAN's do, so it probably exaggerates differences between layers. The slab's free faces can set its gap. The melt's height is fixed by an assumed volume for each oxide, which the added thickness mostly repeats.", "note": "This is one small glass. Its step scatters from glass to glass by 0.6 to 1.2 V, depending on the layer, so only the mean of many is a prediction. A state's shares are as the DFT code divides it among the atoms, and another division would give other shares.", "zero_of_the_shifts": "The blank only adds HfO₂ to HfO₂, which should shift nothing, yet its vacuum step lies 0.26 ± 0.05 V from that of the stack with no layer, for an unknown cause. So the zero of these shifts is unsure by about that much, and those from the blank were mostly more negative than the measured ones.", "threshold_shift_of_all_cells_V": {"mean": -0.818, "standard_error": 0.082, "cells": 128, "mean_from_the_stack_with_no_layer": -0.553}, "r2SCAN": {"vacuum_step_hafnia_less_silica_eV": 0.601, "slab_gap_eV": 2.555, "highest_filled_state_shares": {"Si": 0.0, "O": 0.95, "Hf": 0.05, "Mo": 0.0, "Li": 0.0}, "lowest_empty_state_shares": {"Si": 0.0, "O": 0.39, "Hf": 0.04, "Mo": 0.56, "Li": 0.01}, "threshold_shift_V": -2.081, "largest_force_left_eV_per_angstrom": 0.205, "dopants": {"Li": {"effective_coordination_number": 2.79, "oxygen_bond_angstrom": 1.954, "share_of_its_oxygens_on_Si": 0.47, "share_of_its_oxygens_on_Hf": 0.41}, "Mo": {"effective_coordination_number": 4.16, "oxygen_bond_angstrom": 1.822, "share_of_its_oxygens_on_Si": 0.11, "share_of_its_oxygens_on_Hf": 0.67}}, "Si_O_Si_bridges": 46, "oxygens_on_one_Si": 5, "O_O_bonds": 0}, "structure_from_the_learned_potentials": {"cell_angstrom": [10.5, 10.5, 28.0], "elements": "Si O Si O O O O O O Si O O Si O O O Si O O O Si O O O Si O O O O O Si O Si Si Si Si Si Si O O O O O Si Si O O O Si O O Si O Si Si O O Si O Si O O O O Si O O O O O Si O O Hf O O O O O O O O Hf Hf O Hf O O Hf O O O O O O O O O Hf Hf Hf Hf Hf Hf Hf O Hf O O O O O Hf Hf Hf Hf O O O Hf O O O Hf O O O Hf O O O O O Hf Hf O O O O Hf O Hf O O O O Mo O O O O O Li Mo Li Li Li Li O O Li", "tags": "00101001100001000111111100000101000011100011011011010110011001000110111021122122111211212121211222121211122111121121221122221122221212211212122111111111111111111", "positions_angstrom": [[4.132, 8.754, 5.758], [2.688, 8.373, 5.056], [9.585, 1.582, 12.863], [7.721, 10.191, 6.119], [9.346, 8.789, 15.302], [3.812, 10.216, 6.365], [1.936, 1.716, 5.876], [4.248, 2.624, 10.05], [4.561, 9.006, 11.808], [5.612, 3.394, 6.469], [0.353, 2.418, 7.966], [10.269, 0.332, 6.472], [8.254, 7.881, 8.293], [9.263, 3.124, 10.095], [8.756, 3.938, 7.728], [3.432, 5.638, 8.176], [9.342, 2.672, 8.559], [0.513, 2.262, 12.649], [2.358, 7.244, 11.927], [8.976, 0.933, 11.39], [3.8, 7.61, 11.321], [7.405, 5.735, 11.899], [6.802, 2.412, 10.355], [1.377, 6.344, 9.778], [0.407, 1.832, 6.427], [3.043, 1.366, 8.145], [9.001, 9.326, 8.276], [4.945, 4.82, 6.046], [0.233, 7.231, 5.377], [9.853, 6.456, 10.971], [9.237, 6.753, 5.816], [3.625, 7.713, 9.704], [8.638, 3.799, 6.101], [2.546, 6.866, 8.801], [3.883, 5.871, 6.621], [1.753, 7.31, 5.903], [0.934, 6.333, 11.671], [4.528, 2.656, 13.004], [3.099, 0.356, 10.716], [9.83, 2.774, 5.6], [2.514, 5.866, 5.726], [5.71, 3.415, 8.074], [1.72, 2.509, 10.32], [1.59, 3.172, 11.816], [7.04, 8.724, 5.9], [5.715, 4.809, 10.187], [1.189, 4.704, 11.767], [8.46, 1.379, 8.081], [5.618, 3.309, 9.648], [8.403, 2.801, 12.676], [4.424, 7.41, 6.646], [8.335, 6.947, 11.284], [5.634, 8.903, 5.095], [5.862, 5.26, 11.733], [8.206, 2.379, 11.095], [9.16, 6.843, 7.439], [8.917, 5.226, 5.388], [2.988, 1.668, 9.749], [7.885, 7.256, 9.698], [3.354, 1.25, 6.577], [6.888, 8.104, 7.421], [0.341, 6.726, 13.171], [7.098, 3.296, 5.804], [4.581, 2.198, 6.065], [8.854, 0.055, 7.231], [3.002, 3.042, 12.597], [5.014, 1.262, 12.245], [1.863, 7.658, 7.523], [8.075, 8.299, 12.052], [4.884, 6.53, 11.938], [3.943, 0.013, 12.089], [8.114, 7.74, 5.153], [9.156, 1.607, 22.89], [3.67, 0.629, 15.362], [10.451, 5.228, 19.006], [6.347, 1.605, 22.94], [9.157, 5.11, 22.888], [8.26, 1.581, 19.105], [1.417, 3.356, 21.128], [3.913, 8.606, 22.891], [1.782, 8.337, 15.603], [5.353, 5.162, 18.855], [1.463, 8.683, 17.693], [10.452, 10.354, 22.517], [6.819, 9.5, 14.5], [4.229, 3.443, 18.792], [3.908, 1.612, 22.886], [8.02, 5.157, 19.415], [7.785, 1.607, 21.417], [5.165, 0.523, 16.737], [3.948, 6.855, 20.931], [7.914, 10.256, 17.149], [9.163, 8.608, 22.891], [7.841, 3.552, 17.343], [10.466, 6.898, 17.107], [3.904, 5.11, 22.892], [6.346, 5.105, 22.941], [3.942, 3.363, 20.931], [6.755, 1.762, 17.384], [5.202, 6.856, 22.517], [4.269, 10.347, 18.708], [2.536, 5.108, 21.415], [9.146, 3.58, 18.834], [9.11, 6.831, 18.759], [4.261, 6.87, 18.809], [6.668, 3.357, 21.127], [10.454, 6.856, 22.512], [0.239, 3.14, 17.652], [0.272, 0.136, 17.721], [2.755, 1.611, 19.204], [5.406, 1.623, 19.004], [9.194, 3.355, 20.933], [1.456, 5.122, 17.671], [0.426, 7.084, 15.106], [7.784, 5.107, 21.417], [1.586, 1.683, 17.521], [9.196, 10.355, 20.933], [1.098, 5.107, 22.938], [4.954, 6.259, 16.605], [9.142, 10.105, 18.845], [1.097, 1.606, 22.944], [6.354, 8.608, 22.942], [6.671, 10.356, 21.125], [5.197, 3.357, 22.515], [2.59, 6.899, 17.653], [5.188, 8.604, 18.588], [6.672, 6.858, 21.13], [5.204, 10.355, 22.515], [1.421, 10.357, 21.129], [3.947, 10.353, 20.934], [2.79, 5.037, 19.323], [9.197, 6.858, 20.931], [2.792, 3.526, 17.324], [2.54, 8.608, 21.417], [2.533, 1.607, 21.418], [10.439, 8.505, 19.015], [6.751, 4.823, 15.119], [1.423, 6.858, 21.123], [1.574, 5.437, 15.592], [10.448, 3.355, 22.517], [9.463, 0.513, 13.996], [7.789, 8.607, 21.418], [1.104, 8.605, 22.94], [2.728, 8.801, 19.302], [5.457, 3.378, 17.067], [7.673, 6.321, 17.238], [6.383, 5.154, 16.773], [7.967, 8.534, 19.307], [4.534, 2.351, 14.571], [2.074, 1.719, 15.589], [2.826, 10.291, 17.179], [5.51, 3.932, 12.631], [3.17, 6.787, 15.849], [8.192, 10.173, 15.291], [6.429, 8.542, 12.893], [7.277, 3.121, 14.428], [8.795, 9.651, 11.151], [2.674, 3.585, 15.374], [7.558, 1.499, 15.416], [3.258, 10.391, 13.531], [10.179, 5.866, 9.176]]}, "structure_after_r2SCAN": {"cell_angstrom": [10.5, 10.5, 28.0], "elements": "Si O Si O O O O O O Si O O Si O O O Si O O O Si O O O Si O O O O O Si O Si Si Si Si Si Si O O O O O Si Si O O O Si O O Si O Si Si O O Si O Si O O O O Si O O O O O Si O O Hf O O O O O O O O Hf Hf O Hf O O Hf O O O O O O O O O Hf Hf Hf Hf Hf Hf Hf O Hf O O O O O Hf Hf Hf Hf O O O Hf O O O Hf O O O Hf O O O O O Hf Hf O O O O Hf O Hf O O O O Mo O O O O O Li Mo Li Li Li Li O O Li", "tags": "00101001100001000111111100000101000011100011011011010110011001000110111021122122111211212121211222121211122111121121221122221122221212211212122111111111111111111", "positions_angstrom": [[4.132, 8.754, 5.758], [2.688, 8.373, 5.056], [9.586, 1.741, 12.864], [7.721, 10.191, 6.119], [9.154, 9.005, 15.181], [3.812, 10.216, 6.365], [1.936, 1.716, 5.876], [4.238, 2.685, 10.023], [4.513, 9.079, 11.795], [5.612, 3.394, 6.469], [0.353, 2.418, 7.966], [10.269, 0.332, 6.472], [8.254, 7.881, 8.293], [9.263, 3.118, 10.086], [8.756, 3.938, 7.728], [3.432, 5.638, 8.176], [9.342, 2.672, 8.559], [0.531, 2.385, 12.652], [2.356, 7.322, 11.892], [8.992, 0.96, 11.459], [3.801, 7.669, 11.292], [7.416, 5.793, 11.876], [6.802, 2.414, 10.336], [1.378, 6.362, 9.776], [0.407, 1.832, 6.427], [3.043, 1.366, 8.145], [9.001, 9.326, 8.276], [4.945, 4.82, 6.046], [0.233, 7.231, 5.377], [9.842, 6.507, 10.952], [9.237, 6.753, 5.816], [3.627, 7.743, 9.67], [8.638, 3.799, 6.101], [2.546, 6.866, 8.801], [3.883, 5.871, 6.621], [1.753, 7.31, 5.903], [0.91, 6.447, 11.675], [4.549, 2.723, 12.947], [3.042, 0.43, 10.699], [9.83, 2.774, 5.6], [2.514, 5.866, 5.726], [5.71, 3.415, 8.074], [1.722, 2.64, 10.306], [1.602, 3.294, 11.814], [7.04, 8.724, 5.9], [5.746, 4.846, 10.15], [1.17, 4.824, 11.852], [8.46, 1.379, 8.081], [5.631, 3.333, 9.649], [8.397, 2.924, 12.632], [4.424, 7.41, 6.646], [8.333, 7.03, 11.281], [5.634, 8.903, 5.095], [5.884, 5.323, 11.69], [8.204, 2.363, 11.084], [9.16, 6.843, 7.439], [8.917, 5.226, 5.388], [2.966, 1.747, 9.739], [7.863, 7.27, 9.696], [3.354, 1.25, 6.577], [6.888, 8.104, 7.421], [0.288, 7.017, 13.11], [7.098, 3.296, 5.804], [4.581, 2.198, 6.065], [8.854, 0.055, 7.231], [3.036, 3.159, 12.546], [4.995, 1.321, 12.175], [1.863, 7.658, 7.523], [8.077, 8.335, 12.12], [4.882, 6.579, 11.878], [3.902, 0.093, 12.066], [8.114, 7.74, 5.153], [9.012, 1.958, 22.83], [3.56, 0.843, 15.322], [10.301, 5.574, 18.943], [6.203, 1.956, 22.88], [9.012, 5.46, 22.827], [8.116, 1.915, 19.026], [1.273, 3.707, 21.068], [3.768, 8.957, 22.831], [1.629, 8.657, 15.53], [5.206, 5.513, 18.764], [1.323, 9.018, 17.633], [10.307, 10.705, 22.456], [6.662, 9.839, 14.422], [4.086, 3.789, 18.733], [3.763, 1.963, 22.826], [7.874, 5.497, 19.344], [7.64, 1.958, 21.357], [5.042, 0.812, 16.718], [3.804, 7.206, 20.871], [7.748, 10.488, 17.123], [9.018, 8.959, 22.83], [7.699, 3.875, 17.281], [10.318, 7.234, 17.048], [3.76, 5.46, 22.831], [6.202, 5.456, 22.881], [3.798, 3.714, 20.871], [6.6, 2.104, 17.353], [5.057, 7.207, 22.457], [4.126, 10.678, 18.673], [2.391, 5.458, 21.355], [9.004, 3.918, 18.774], [8.947, 7.168, 18.693], [4.108, 7.214, 18.773], [6.523, 3.708, 21.067], [10.31, 7.207, 22.452], [0.114, 3.466, 17.615], [0.123, 0.481, 17.635], [2.612, 1.948, 19.126], [5.277, 1.974, 18.957], [9.049, 3.706, 20.873], [1.319, 5.457, 17.638], [0.284, 7.389, 15.066], [7.64, 5.458, 21.356], [1.465, 2.016, 17.434], [9.052, 10.706, 20.873], [0.953, 5.458, 22.878], [4.824, 6.573, 16.477], [9.022, 10.444, 18.806], [0.952, 1.956, 22.884], [6.209, 8.959, 22.882], [6.526, 10.706, 21.065], [5.052, 3.708, 22.454], [2.464, 7.24, 17.581], [5.045, 8.938, 18.555], [6.528, 7.209, 21.07], [5.06, 10.706, 22.455], [1.276, 10.708, 21.068], [3.802, 10.704, 20.874], [2.652, 5.39, 19.263], [9.052, 7.209, 20.87], [2.651, 3.872, 17.265], [2.395, 8.958, 21.357], [2.389, 1.958, 21.357], [10.302, 8.842, 18.944], [6.65, 5.092, 15.057], [1.279, 7.209, 21.063], [1.437, 5.749, 15.55], [10.303, 3.706, 22.457], [9.439, 0.643, 13.979], [7.644, 8.958, 21.358], [0.959, 8.956, 22.88], [2.581, 9.14, 19.241], [5.307, 3.698, 16.996], [7.517, 6.657, 17.158], [6.237, 5.478, 16.692], [7.837, 8.879, 19.247], [4.604, 2.418, 14.502], [2.035, 2.045, 15.511], [2.684, 10.604, 17.13], [5.551, 3.986, 12.581], [3.041, 7.095, 15.779], [8.025, 10.435, 15.306], [6.418, 8.716, 12.872], [7.196, 3.396, 14.342], [9.243, 9.616, 12.629], [2.434, 3.973, 15.339], [7.556, 1.774, 15.369], [3.19, 10.531, 13.495], [10.172, 5.86, 9.209]]}, "run_times": ["melt and quench of 2 cells with the learned potential PET-MAD, 64 runs (161 atoms): 2,026 to 5,312 s each on 4 vCPUs (AMD EPYC, Intel Xeon).", "r²SCAN relaxation, 128 runs (161 atoms): 101 to 1,311 s each on 16 vCPUs (AMD EPYC, Intel Xeon).", "HSE06 single point, 4 runs (161 atoms): 416 to 1,036 s each on 16 vCPUs (AMD EPYC, Intel Xeon)."]}